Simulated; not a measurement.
{"formula": "Na2Zn2O3", "space_group": "P4_32_12", "property": "spin–orbit splittings at the band edges", "method": {"name": "r²SCAN with spin–orbit coupling", "program": "dft", "known_error": "In our tests on 11 semiconductors with no atom heavier than tellurium, r²SCAN's split-off energies were typically 5% under the measured ones (in Carrier and Wei, arXiv:cond-mat/0403409), while its gaps are usually too narrow, and its spin splittings have had only one test against measurement (Sakano et al., arXiv:1205.3005)."}, "notes": ["The bands, and so the gap, were made self-consistent with spin–orbit coupling, with no atom moved.", "Coordinates of k are in the reciprocal axes of the conventional cell.", "The remaining notes are on the crystal's structure and ground state.", "The gap of an oxide of Zn, Cd, In or tetravalent Sn in r²SCAN is often half the real one."], "structure": {"cell": {"a": 6.16, "c": 9.347}, "sites": [["Na", "8b", 0.0332, 0.2442, 0.3544], ["Zn", "8b", 0.0438, 0.2453, 0.8858], ["O", "4a", 0.6769, 0.6769, 0], ["O", "8b", 0.0122, 0.7419, 0.594]], "relaxed_in": "r²SCAN", "starting_structure": "a calculated one from the Materials Project"}, "values": {"r²SCAN_gap_without_the_coupling_eV": 1.8, "r²SCAN_gap_with_the_coupling_eV": 1.8, "valence_top_at": "near k = (0, 0, 0.08)", "conduction_bottom_at": "Γ", "valence_spin_splitting_meV": 5, "valence_spin_splitting_coefficient_α_eV_Å": 0.13, "conduction_spin_splitting_meV": 0, "conduction_spin_splitting_coefficient_α_eV_Å": "under 0.05"}, "ground_state": {"method": "r²SCAN", "program": "dft", "energy_above_hull_meV_per_atom": 0, "magnetic_order": "none"}, "notes_on_the_results": {"notes": ["Without the coupling, neither edge is a threefold level that lies clear of the other bands, so no split-off energy is given.", "Spins at the valence edge: the band's two branches lie 4.8 meV apart. The edge lies 0.056 Å⁻¹ from Γ, where time reversal makes them meet, and 2.0 meV higher than the band there. Near Γ they part by 2αk, with a linear coefficient α of 0.13 eV Å along [0 0 1] and 0.05 across it. The spins keep mostly to one axis, along [0 0 1]. Their component along it makes up 99% of their squared length, with each direction of k weighted by its splitting squared. But the spin–orbit field that splits the branches keeps less to one axis than the spins do, since they follow it more fully along some axes than along others. The field's share, which is the largest α² over the sum of α² along α's three principal axes, is 73%, and counts as the overall share. Rashba's pattern makes up 0% of the spins' squared length, with the same weights.", "Spins at the conduction edge: the band's two branches lie within 1 meV of each other. Near Γ they have no splitting that is linear in k, or one with a coefficient under 0.05 eV Å. The fit gives about 0.005, which is too small to be resolved here."]}, "run_times": {"this_property": ["r²SCAN+SOC single point with band energies (28 atoms, 36 k-points, with a search for the band edges over many further k-points): 1.7 min on 16 vCPUs (AMD EPYC)."]}}